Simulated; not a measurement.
{"formula": "MgSnI4", "space_group": "C2/m", "property": "effective masses", "method": {"name": "r²SCAN+rVV10 without spin–orbit coupling or phonons, as the bare bands' conductivity masses, averaged over each edge's carriers at 300 K", "program": "The DFT code and BoltzTraP2 26.3.1", "known_error": "In our tests against HSE06 with spin–orbit coupling, r²SCAN's mean masses were 8% off for the electrons of 12 semiconductors and 13% off for the holes of nine, which were mostly too light."}, "notes": ["The layers lie in the bc plane.", "A carrier's mass is the harmonic mean over directions.", "The distance to the next band is the least at one k-point, among the states within 0.1 eV of the edge.", "Spin–orbit coupling on its heavy atoms can change the masses markedly.", "Coordinates of k are in the reciprocal axes of the conventional cell.", "The remaining notes are on the crystal's structure and ground state.", "The gap of a halide in r²SCAN+rVV10 is typically 25 to 35% too narrow, by our tests.", "With spin–orbit coupling a gap in r²SCAN+rVV10 is usually too narrow, so it needn't be nearer the real one than the gap without."], "structure": {"cell": {"a": 15.682, "b": 4.291, "c": 7.641, "beta": 117.99}, "sites": [["Mg", "2a", 0, 0, 0], ["Sn", "2d", 0, 0.5, 0.5], ["I", "4i", 0.128, 0, 0.8176], ["I", "4i", 0.3773, 0, 0.7312]], "relaxed_in": "r²SCAN+rVV10", "starting_structure": "a calculated one, made by putting other elements into a structure from the Materials Project or the Crystallography Open Database and relaxing it with the learned potential PET-OMat"}, "values": {"electron_mass_mₑ": 0.46, "electron_masses_by_direction_mₑ": {"along c": 0.28, "along b": 0.35, "normal to the bc plane": 19}, "electron_mass_within_layers_mₑ": 0.31, "electron_density_of_states_mass_mₑ": 1.0, "effective_density_of_conduction_states_at_300_K_per_cm3": 2.5e+19, "conduction_bottom_at": "zone-boundary point k = (1, 0, 0)", "distance_to_the_next_conduction_band_eV": 0.57, "hole_mass_mₑ": 0.66, "hole_masses_by_direction_mₑ": {"at 14° from the normal to the ab plane": 0.37, "along b": 1.0, "at 14° from a": 1.1}, "hole_mass_within_layers_mₑ": 0.56, "hole_density_of_states_mass_mₑ": 0.72, "effective_density_of_valence_states_at_300_K_per_cm3": 1.5e+19, "valence_top_at": "zone-boundary point k = (0, 0, 0.5)", "distance_to_the_next_valence_band_eV": 1.23}, "ground_state": {"method": "r²SCAN+rVV10", "program": "dft", "energy_above_hull_meV_per_atom": 16, "magnetic_order": "none"}, "run_times": {"this_property": ["r²SCAN+rVV10 single point with band energies (6 atoms, 48 k-points, bands at 72 k-points): 12 s on 4 vCPUs (AMD EPYC).", "r²SCAN+rVV10 single point with band energies, 4 runs (6 atoms, 48 k-points): from 8 s (bands at 292 k-points) to 11 s (bands at 320 k-points) on 16 vCPUs (AMD EPYC), summing to 37 s.", "BoltzTraP2, band interpolation and Boltzmann transport (6 atoms, 3 bands, 585 irreducible k-points): 5 s on 4 vCPUs (AMD EPYC).", "Together these used 11 vCPU-minutes."]}}